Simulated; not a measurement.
{"formula": "Hf2Ir2Al", "space_group": "Immm", "property": "Bader charges", "method": {"name": "r²SCAN, with Bader's analysis of the density", "program": "our DFT code", "known_error": "In our tests on over 100 crystals, our DFT code's and VASP's mean charges of an element differed by 0.01 e in the median, and by about 0.3 e at most, in perchlorates, where our DFT code's match a calculation with all the electrons."}, "notes": ["A Bader charge is not an oxidation state: in a salt it's usually smaller, and in an alloy it also counts how the atoms share the space.", "Our own script averages the atoms' charges, and gives any maximum of the density on a bond between two like atoms of a non-metal or metalloid to those atoms.", "Electrons between the atoms, as in an electride, count as an atom's unless the density has a maximum there.", "The values leave out spin–orbit coupling."], "structure": {"cell": {"a": 4.116, "b": 5.555, "c": 7.748}, "sites": [["Hf", "4i", 0, 0, 0.3012], ["Ir", "4g", 0, 0.2613, 0], ["Al", "2b", 0, 0.5, 0.5]], "relaxed_in": "r²SCAN", "starting_structure": "a calculated one from the Alexandria database"}, "values": {"mean_charges_e": {"Hf": 1.72, "Ir": -2.64, "Al": 1.84}, "mean_basin_volumes_Å3": {"Hf": 13.8, "Ir": 26.9, "Al": 7.2}}, "ground_state": {"method": "r²SCAN", "program": "our DFT code", "energy_above_hull_meV_per_atom": 80, "magnetic_order": "none"}, "run_times": {"this_property": ["Our DFT code, r²SCAN single point with Bader charges (5 atoms, 1,152 k-points): 24 s on 4 vCPUs (AMD EPYC)."]}}